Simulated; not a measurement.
{"formula": "Ba2Hg3Pd7O14", "space_group": "C2/m", "property": "optical response and colour of a metal", "method": {"name": "r²SCAN", "program": "dft", "known_error": "In our tests on 21 metals, its reflectance near 633 nm missed the measured one by 4 percentage points in the median, but by 19 to 28 in copper, TiN and AuAl₂, and in an earlier test by 38 in VN."}, "notes": ["The spectrum is that of independent particles, without local fields or spin–orbit coupling. The free electrons' damping isn't calculated, but taken as 0.1 eV. The transitions between bands are smeared by 0.1 eV, and their lifetimes, which would smooth peaks and dips, are left out.", "A reflectance is a flat surface's at normal incidence, and the colour is that of its mirror reflection in daylight. They and ε are means over polarisations. The film is free-standing and has that mean ε, and the sunlight is AM1.5G. The sphere is far smaller than the wavelength, and a value for a range is a mean over photon energy.", "These are the figures of the magnetic order that is given, and can change much with that order. The plasma energy and colour can be far off if the moments are false.", "The lowest plasmon is taken as the first energy at which ε₁ rises through zero with an ε₂ under 2, or under 5 if that zero is sharp. The strongest peak of energy loss can lie far higher.", "The remaining notes are on the crystal's structure and ground state.", "Without a U, r²SCAN can turn an insulating oxide or halide with moments into a metal.", "r²SCAN can give a metal moments that are too large, or that the real one lacks, and can choose the wrong order."], "structure": {"cell": {"a": 10.615, "b": 6.285, "c": 10.943, "beta": 90.62}, "sites": [["Ba", "4i", 0.4935, 0, 0.2058], ["Hg", "2a", 0, 0, 0], ["Hg", "4i", 0.1755, 0, 0.6955], ["Pd", "2c", 0, 0, 0.5], ["Pd", "4e", 0.25, 0.25, 0], ["Pd", "4f", 0.25, 0.25, 0.5], ["Pd", "4i", 0.1687, 0, 0.2786], ["O", "4i", 0.0077, 0, 0.185], ["O", "4i", 0.3128, 0, 0.401], ["O", "4i", 0.3629, 0, 0.9914], ["O", "8j", 0.0924, 0.2152, 0.3962], ["O", "8j", 0.2527, 0.2288, 0.1843]], "relaxed_in": "r²SCAN", "starting_structure": "a measured one from the Crystallography Open Database"}, "values": {"unscreened_plasma_energy_of_free_electrons_eV": 1.11, "least_unscreened_plasma_energy_over_polarisations_eV": 0.52, "polarisation_of_plasmon_and_onset": "in the direction in which the crystal conducts best", "lowest_plasmon_eV": 0.53, "interband_onset_eV": null, "width_of_clear_window_above_plasmon_eV": 0.39, "reflectance_percent": {"450 nm": 32, "550 nm": 32, "633 nm": 34, "650 nm": 34}, "permittivity_at_633_nm": {"ε1": 11, "ε2": 7.8}, "interband_ε2": {"0.5 eV": 0.99, "0.75 eV": 0.99, "1 eV": 1.6, "1.25 eV": 3.6, "1.5 eV": 4.6, "2 eV": 8.1, "3 eV": 8.9, "5 eV": 5.8}, "colour_CIELAB": {"L*": 64, "a*": 2, "b*": 0, "C*": 2}, "sunlight_absorbed_by_an_opaque_piece_percent": 69, "daylight_through_a_10_nm_film_percent": 46, "width_of_hyperbolic_range_eV": 0.16, "absorption_of_a_small_sphere_in_water_um2_per_um3": {"400 to 700 nm": 9.8, "700 to 1350 nm": 2.6}, "mean_interband_ε2_from_800_to_2500_nm": 2.4}, "ground_state": {"method": "r²SCAN", "program": "dft", "energy_above_hull_meV_per_atom": 0, "magnetic_order": "ferromagnetic"}, "notes_on_the_results": {"notes": ["The free electrons' plasma energy is 1.11 eV (1.4 along b, 1.2 along a and 0.5 along c). The plasmon is given for light polarised in the direction in which the crystal conducts best. With the transitions between bands, the lowest plasmon lies at 0.53 eV, where that polarisation's ε₁ rises through zero and ε₂, with the free electrons' part, is 2.2. With such a loss a zero counts only if its width is under a fifth of its energy, and this one's width is 0.10 eV, which depends on the assumed damping.", "Up to 8 eV, the mean ε₂ of the transitions between bands has a local peak of 11 at 3.2 eV. For light polarised in the direction in which the crystal conducts best, the ε₂ of the transitions between bands is already over 1 at 0.3 eV, the lowest energy that is looked at, so no onset is given. But it falls under 1 higher up. Counting only energies below 5 eV, it stays there longest from 0.51 eV, and that stretch ends at 0.91 eV. It stays under 1 from the plasmon up to 0.91 eV, which is a clear window of 0.39 eV.", "At 633 nm, by axis, ε is 9.3 + 4.7i nearly perpendicular to the bc plane, 11 + 7.2i along b and 12 + 12i at 8° from c. Depending on the polarisation, the reflectance runs from 29 to 40%, a contrast of 11 points.", "The absorption of a small sphere of it in water has no strong, clear peak between 0.5 and 5 eV, but rises to 54 μm² per μm³ by 5 eV. The sphere's plasmon needs ε₁ near −3.5 and a small ε₂.", "From 0.3 eV, the lowest energy that is looked at, to 0.46 eV the crystal is hyperbolic: ε₁ is negative for one polarisation and positive for another, and in both larger in size than ε₂. The loss matters least at 0.36 eV, where ε is −13 + 7.0i along b and 9.3 + 2.3i along c. Its upper end is set by the negative ε₁, and just beyond it ε is −2.9 + 3.0i along b."]}, "run_times": {"this_property": ["r²SCAN single point with independent-particle optics (26 atoms, 256 k-points, 304 bands, k·p interpolation between the k-points, spin-polarised): 6.6 min on 16 vCPUs (AMD EPYC)."]}}